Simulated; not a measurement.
{"material": "amorphous SiO₂/largely crystalline HfO₂ with an oxide layer of W, at 10.9×10¹⁴ cations/cm²", "family": "thinner and thicker dipole layers between amorphous silica and largely crystalline hafnia", "design": {"dopant": "W", "codopant": null, "share": 50, "cations": 12}, "added_cations_1e14_per_cm2": {"W": 10.88}, "method": "Learned potentials made this structure. NEP89 quenched the two films, and PET-MAD relaxed them, and then, with every mass set to 25 u, melted the middle of the stack at 5000 K, held it at 3200 K for 4.5 ps, cooled it to 1400 K in 9 ps and then to 100 K, and relaxed it. r²SCAN at 500 eV (PAW, Γ point, dipole correction) then relaxed it for up to 12 steps, towards 0.12 eV/Å. Atoms tagged 0 stayed where the potentials put them, and those tagged 2 moved as one body. The undoped stacks' and crystalline oxides' values were calculated beforehand in the DFT code, with the same PAW files. A threshold shift is the vacuum step of a blank, which is the same stack with a layer of HfO₂, less this stack's. Each film's order is measured by the strongest Bragg peak of its outermost 12 cations, which is 1 in a perfect crystal. With only that many atoms, even a glass has a sizeable peak by chance. They are mostly atoms that are held during the melt, so either film can be less ordered nearer the layer. A cell counts only if a chain of bonds to oxygen joins the silica to the hafnia. By our own rule, a bond is within 1.25 times the sum of two covalent radii, or 3.1 Å for Ag, Cd, Hg, Tl, Pb, Bi and Po. This test wasn't applied to the blank's cells, or to those of the check against measurements. The blank's layer has as many cations as this one. What HSE06 adds to the blank is taken from a blank with eight.", "check_against_measurements": "At this dose the method failed its check. With La, Al and Y, mean shifts from the blank were 0.37 V off, where predicting no shift gives 0.29, though the three came out in the measured order. From the stack with no layer, which wasn't the check's zero, they were 0.20 V off. The measured values were interpolated or scaled from other doses, and the other elements and quantities are unchecked at this one. No measured shift was compared for W.", "limits": "There is no silicon channel, gate metal or fixed charge, and the layer was put at the interface by hand. The potentials have no explicit long-range electrostatics. PET-MAD's energies favour large dipoles more than r²SCAN's do, so it probably exaggerates differences between layers. The slab's free faces can set its gap. The melt's height is fixed by an assumed volume for each oxide, which the added thickness mostly repeats.", "zero_of_the_shifts": "The blank only adds HfO₂ to HfO₂, which should shift nothing, yet its vacuum step lies 0.41 ± 0.05 V from that of the stack with no layer, for an unknown cause. So the zero of these shifts is unsure by about that much, and those from the blank were mostly more negative than the measured ones. This layer's mean shift is negative from the blank and positive from the stack with no layer, so the calculation doesn't show which way it moves a threshold.", "threshold_shift_of_all_cells_V": {"mean": -0.392, "standard_error": 0.086, "cells": 108, "mean_from_the_stack_with_no_layer": 0.01}, "r2SCAN": {"vacuum_step_hafnia_less_silica_eV": -0.711, "slab_gap_eV": 2.583, "highest_filled_state_shares": {"O": 0.93, "Si": 0.0, "Hf": 0.07, "W": 0.0}, "lowest_empty_state_shares": {"O": 0.38, "Si": 0.02, "Hf": 0.0, "W": 0.6}, "threshold_shift_V": -1.006, "largest_force_left_eV_per_angstrom": 0.094, "dopants": {"W": {"effective_coordination_number": 4.54, "oxygen_bond_angstrom": 1.83, "share_of_its_oxygens_on_Si": 0.13, "share_of_its_oxygens_on_Hf": 0.47}}, "strongest_Bragg_peak_of_the_outermost": {"Hf": 1.0, "Si": 0.72}, "fewest_bonds_to_cut_to_part_the_films": 4, "Si_O_Si_bridges": 45, "oxygens_on_one_Si": 6, "O_O_bonds": 0}, "structure_from_the_learned_potentials": {"cell_angstrom": [10.5, 10.5, 33.0], "elements": "O O Si O O O O O O Si Si Si Si O O Si O Si O O O Si Si O O Si O O Si O O O O Si O Si Si O O Si O O O O O O O O Si O O O Si O O O O Si Si Si Si O Si Si O O O O O Si O O Hf O O Hf O Hf Hf O O O Hf Hf O O Hf O Hf O Hf O O O Hf O Hf O O O O O Hf O O O O O O O O O O O O O O O O Hf O O Hf Hf O O O Hf O O Hf Hf O O O Hf O O Hf Hf O Hf Hf Hf W O O O O O W W O O O W O O O O O O O O W O O O O O O O O O O O O O O O O W O W O W O W W O W W", "tags": "110010010100100011101110111010101001111001101001011001010110000100111010212121212121211122222212111112212222111211112111111211222211222212212122111111111111111111111111111111111111111111111111", "positions_angstrom": [[10.451, 2.429, 16.5], [4.325, 8.735, 9.932], [0.344, 5.976, 6.315], [9.718, 9.804, 5.504], [3.41, 4.432, 10.129], [4.152, 6.838, 8.002], [7.251, 0.693, 5.388], [9.957, 4.446, 11.788], [0.529, 8.757, 7.622], [6.868, 9.875, 11.458], [0.458, 9.596, 8.994], [3.5, 6.407, 6.575], [4.239, 5.29, 11.234], [6.832, 5.11, 6.865], [0.654, 3.058, 8.046], [5.507, 4.121, 6.733], [6.925, 10.193, 9.873], [9.631, 8.648, 11.399], [7.946, 5.45, 9.303], [6.113, 8.684, 8.007], [2.905, 2.14, 9.045], [4.156, 3.124, 9.461], [9.32, 5.825, 12.307], [4.323, 5.068, 6.118], [0.312, 9.303, 12.287], [1.76, 9.782, 11.736], [5.698, 5.314, 10.568], [5.189, 3.599, 8.241], [1.266, 2.04, 9.103], [5.562, 2.706, 5.861], [3.84, 6.802, 11.518], [8.28, 10.356, 7.591], [10.463, 2.176, 13.123], [6.818, 10.139, 8.274], [4.544, 0.043, 5.471], [1.208, 1.307, 13.748], [6.284, 2.373, 11.704], [4.991, 2.398, 10.687], [9.673, 9.106, 9.839], [5.759, 1.071, 6.025], [3.595, 9.379, 7.622], [5.696, 8.885, 12.008], [7.38, 3.305, 10.928], [9.48, 6.137, 7.244], [0.802, 0.095, 14.746], [8.721, 3.647, 7.595], [3.735, 7.748, 5.613], [1.682, 9.525, 10.122], [0.486, 8.895, 5.988], [0.648, 2.42, 10.544], [9.911, 7.062, 11.471], [1.92, 6.02, 6.792], [4.563, 8.34, 8.426], [7.755, 5.72, 11.95], [1.916, 9.595, 5.543], [4.175, 4.648, 12.719], [0.292, 7.362, 5.418], [4.268, 8.344, 11.477], [7.236, 4.91, 10.652], [8.717, 0.44, 6.12], [3.476, 9.358, 5.994], [0.119, 4.393, 5.836], [10.071, 3.192, 6.83], [0.444, 3.195, 11.934], [9.642, 1.796, 6.118], [0.574, 0.648, 8.618], [3.07, 9.033, 12.283], [1.96, 0.748, 12.41], [6.735, 0.865, 12.058], [8.234, 5.179, 7.732], [8.212, 9.136, 11.97], [5.866, 0.78, 7.621], [6.651, 5.942, 26.086], [1.379, 1.242, 18.986], [4.902, 7.056, 25.795], [7.145, 6.801, 21.188], [6.65, 4.569, 27.558], [4.766, 4.515, 23.492], [1.404, 3.279, 27.186], [5.847, 8.374, 21.699], [3.153, 4.57, 27.556], [2.947, 3.286, 23.386], [8.403, 8.529, 27.182], [3.279, 1.666, 22.224], [1.405, 9.784, 25.599], [0.68, 8.116, 22.044], [8.574, 4.472, 23.441], [7.087, 0.161, 20.506], [3.151, 5.942, 26.083], [3.152, 9.819, 27.558], [10.152, 0.696, 26.082], [10.152, 4.572, 27.558], [3.153, 2.129, 27.612], [6.653, 7.378, 27.61], [1.478, 9.438, 23.511], [1.404, 4.533, 25.602], [5.365, 9.441, 19.947], [10.129, 5.676, 24.03], [8.221, 5.048, 21.54], [4.802, 0.18, 21.733], [6.272, 0.565, 23.93], [8.401, 4.534, 25.603], [8.403, 3.278, 27.185], [10.101, 6.259, 19.784], [10.152, 2.13, 27.61], [3.152, 7.378, 27.608], [4.902, 1.807, 25.795], [10.152, 7.381, 27.61], [5.319, 1.07, 14.996], [0.284, 0.602, 23.592], [10.077, 8.109, 15.556], [8.401, 9.783, 25.598], [10.148, 8.557, 24.263], [8.469, 1.007, 18.364], [1.447, 2.406, 21.31], [3.144, 0.456, 23.877], [8.402, 7.058, 25.794], [3.196, 5.707, 23.958], [2.018, 10.347, 21.329], [6.614, 1.4, 22.194], [3.229, 8.449, 23.436], [6.649, 5.269, 23.875], [7.938, 7.527, 18.126], [6.652, 0.693, 26.085], [6.313, 2.722, 19.973], [10.386, 3.32, 23.307], [10.152, 9.822, 27.551], [1.404, 8.529, 27.182], [4.902, 9.78, 25.601], [1.404, 1.81, 25.795], [9.009, 4.433, 19.634], [10.008, 1.757, 22.123], [4.903, 4.531, 25.6], [6.653, 2.128, 27.611], [6.653, 9.82, 27.557], [4.903, 8.526, 27.184], [8.41, 10.223, 22.703], [8.402, 1.809, 25.794], [3.152, 0.693, 26.086], [1.41, 4.615, 23.553], [1.402, 7.058, 25.793], [4.958, 9.376, 23.45], [10.151, 5.944, 26.086], [4.903, 3.278, 27.184], [5.902, 2.643, 15.097], [8.292, 8.254, 20.176], [1.148, 5.49, 21.772], [2.868, 4.521, 20.261], [1.227, 9.793, 17.386], [5.165, 0.696, 18.648], [8.455, 6.266, 15.475], [8.538, 10.056, 19.496], [9.175, 5.991, 17.077], [6.109, 2.963, 13.229], [7.806, 2.448, 15.343], [8.813, 2.131, 16.85], [0.535, 3.921, 19.002], [0.806, 8.558, 19.539], [9.307, 9.061, 17.997], [5.197, 5.549, 21.571], [3.729, 2.141, 20.246], [4.386, 3.732, 15.112], [7.464, 5.963, 19.304], [7.388, 7.589, 16.079], [1.985, 3.017, 19.483], [3.161, 2.998, 18.08], [9.891, 0.102, 20.504], [4.932, 4.724, 18.799], [8.397, 3.545, 17.896], [9.476, 6.093, 13.896], [8.441, 7.374, 22.606], [2.674, 6.938, 20.102], [7.302, 5.004, 15.256], [5.172, 2.748, 22.554], [9.26, 2.761, 20.543], [5.097, 7.33, 19.523], [6.726, 9.103, 18.483], [2.204, 2.348, 14.512], [3.422, 9.498, 19.202], [8.96, 0.244, 16.071], [8.112, 2.504, 22.901], [5.064, 2.44, 18.766], [6.68, 8.416, 24.222], [4.255, 5.778, 20.016], [2.105, 5.292, 14.759], [1.782, 10.04, 19.546], [1.848, 3.823, 12.421], [0.953, 6.943, 20.749], [10.436, 9.704, 16.159], [5.802, 2.763, 17.064], [2.908, 4.028, 13.974], [8.428, 8.791, 23.734]]}, "structure_after_r2SCAN": {"cell_angstrom": [10.5, 10.5, 33.0], "elements": "O O Si O O O O O O Si Si Si Si O O Si O Si O O O Si Si O O Si O O Si O O O O Si O Si Si O O Si O O O O O O O O Si O O O Si O O O O Si Si Si Si O Si Si O O O O O Si O O Hf O O Hf O Hf Hf O O O Hf Hf O O Hf O Hf O Hf O O O Hf O Hf O O O O O Hf O O O O O O O O O O O O O O O O Hf O O Hf Hf O O O Hf O O Hf Hf O O O Hf O O Hf Hf O Hf Hf Hf W O O O O O W W O O O W O O O O O O O O W O O O O O O O O O O O O O O O O W O W O W O W W O W W", "tags": "110010010100100011101110111010101001111001101001011001010110000100111010212121212121211122222212111112212222111211112111111211222211222212212122111111111111111111111111111111111111111111111111", "positions_angstrom": [[10.619, 2.45, 16.376], [4.326, 8.767, 9.924], [0.344, 5.976, 6.315], [9.718, 9.804, 5.504], [3.428, 4.413, 10.114], [4.152, 6.838, 8.002], [7.251, 0.693, 5.388], [10.016, 4.432, 11.761], [0.529, 8.757, 7.622], [6.87, 9.865, 11.456], [0.458, 9.596, 8.994], [3.5, 6.407, 6.575], [4.265, 5.284, 11.197], [6.832, 5.11, 6.865], [0.654, 3.058, 8.046], [5.507, 4.121, 6.733], [6.932, 10.186, 9.871], [9.631, 8.65, 11.382], [7.97, 5.469, 9.295], [6.113, 8.684, 8.007], [2.92, 2.122, 9.012], [4.164, 3.102, 9.449], [9.358, 5.805, 12.252], [4.323, 5.068, 6.118], [0.313, 9.314, 12.26], [1.773, 9.757, 11.711], [5.724, 5.302, 10.539], [5.189, 3.599, 8.241], [1.281, 2.037, 9.093], [5.562, 2.706, 5.861], [3.845, 6.796, 11.435], [8.28, 10.356, 7.591], [10.592, 2.174, 13.13], [6.818, 10.139, 8.274], [4.544, 0.043, 5.471], [1.354, 1.291, 13.704], [6.327, 2.368, 11.652], [5.008, 2.38, 10.669], [9.665, 9.123, 9.83], [5.759, 1.071, 6.025], [3.595, 9.379, 7.622], [5.692, 8.88, 12.004], [7.412, 3.273, 10.825], [9.48, 6.137, 7.244], [1.027, 0.061, 14.688], [8.721, 3.647, 7.595], [3.735, 7.748, 5.613], [1.686, 9.484, 10.101], [0.486, 8.895, 5.988], [0.705, 2.427, 10.544], [9.914, 7.061, 11.426], [1.92, 6.02, 6.792], [4.563, 8.34, 8.426], [7.791, 5.667, 11.929], [1.916, 9.595, 5.543], [4.252, 4.676, 12.692], [0.292, 7.362, 5.418], [4.267, 8.336, 11.46], [7.256, 4.884, 10.62], [8.717, 0.44, 6.12], [3.476, 9.358, 5.994], [0.119, 4.393, 5.836], [10.071, 3.192, 6.83], [0.536, 3.206, 11.936], [9.642, 1.796, 6.118], [0.574, 0.648, 8.618], [3.053, 8.977, 12.281], [2.032, 0.737, 12.321], [6.751, 0.861, 12.045], [8.234, 5.179, 7.732], [8.209, 9.114, 11.965], [5.866, 0.78, 7.621], [6.988, 5.925, 25.882], [1.586, 1.289, 18.887], [5.239, 7.038, 25.592], [7.398, 6.716, 21.13], [6.986, 4.552, 27.355], [5.063, 4.509, 23.283], [1.74, 3.261, 26.983], [6.191, 8.353, 21.547], [3.49, 4.552, 27.353], [3.25, 3.26, 23.26], [8.739, 8.512, 26.978], [3.582, 1.64, 22.093], [1.741, 9.767, 25.396], [1.162, 7.955, 21.845], [8.91, 4.446, 23.275], [7.383, 0.143, 20.372], [3.487, 5.925, 25.88], [3.488, 9.802, 27.354], [10.489, 0.678, 25.878], [10.488, 4.555, 27.355], [3.489, 2.111, 27.409], [6.989, 7.361, 27.407], [1.816, 9.377, 23.305], [1.74, 4.516, 25.399], [5.67, 9.399, 19.792], [10.478, 5.662, 23.825], [8.581, 5.003, 21.367], [5.115, 0.148, 21.577], [6.608, 0.558, 23.736], [8.737, 4.516, 25.4], [8.739, 3.261, 26.982], [10.212, 6.371, 19.383], [10.489, 2.113, 27.407], [3.488, 7.361, 27.405], [5.239, 1.79, 25.592], [10.489, 7.364, 27.406], [5.42, 1.13, 14.884], [0.616, 0.568, 23.445], [10.424, 8.057, 15.555], [8.737, 9.766, 25.394], [10.495, 8.522, 24.054], [8.739, 0.948, 18.261], [1.739, 2.375, 21.221], [3.48, 0.418, 23.695], [8.738, 7.041, 25.591], [3.49, 5.696, 23.714], [2.302, 10.312, 21.217], [6.894, 1.408, 22.008], [3.575, 8.419, 23.294], [6.97, 5.28, 23.649], [8.444, 7.402, 18.128], [6.988, 0.676, 25.882], [6.486, 2.726, 19.857], [10.69, 3.285, 23.173], [10.488, 9.804, 27.348], [1.74, 8.511, 26.979], [5.238, 9.763, 25.398], [1.74, 1.793, 25.592], [9.274, 4.347, 19.492], [10.28, 1.704, 22.021], [5.24, 4.514, 25.397], [6.989, 2.111, 27.408], [6.989, 9.802, 27.354], [5.239, 8.509, 26.981], [8.764, 10.198, 22.537], [8.738, 1.792, 25.591], [3.488, 0.676, 25.883], [1.719, 4.611, 23.31], [1.738, 7.041, 25.59], [5.298, 9.358, 23.282], [10.488, 5.927, 25.883], [5.24, 3.26, 26.98], [6.051, 2.686, 15.017], [8.674, 8.244, 20.129], [1.188, 5.348, 21.436], [3.289, 4.32, 20.382], [1.547, 9.834, 17.308], [5.555, 0.626, 18.424], [8.504, 6.119, 15.416], [8.852, 10.015, 19.423], [9.367, 5.775, 16.926], [6.218, 3.033, 13.145], [7.947, 2.396, 15.246], [9.001, 2.054, 16.727], [0.843, 3.987, 18.938], [1.128, 8.58, 19.432], [9.656, 9.072, 17.907], [5.508, 5.533, 21.396], [3.945, 1.878, 20.033], [4.521, 3.775, 15.072], [7.649, 5.946, 19.235], [7.649, 7.526, 16.089], [2.247, 3.006, 19.426], [3.42, 3.04, 18.017], [10.226, 0.088, 20.382], [5.142, 4.798, 18.567], [8.555, 3.444, 17.813], [9.514, 6.086, 13.841], [8.769, 7.306, 22.472], [2.735, 6.606, 19.625], [7.278, 4.92, 15.207], [5.441, 2.727, 22.364], [9.54, 2.689, 20.39], [5.171, 7.364, 19.476], [7.083, 8.908, 18.45], [2.383, 2.319, 14.44], [3.715, 9.539, 19.057], [9.209, 0.203, 15.962], [8.401, 2.489, 22.739], [5.278, 2.339, 18.642], [7.019, 8.403, 24.066], [4.478, 5.739, 19.844], [2.197, 5.261, 14.79], [2.081, 10.072, 19.413], [1.923, 3.858, 12.418], [1.124, 6.845, 20.454], [10.702, 9.662, 16.137], [5.987, 2.782, 16.958], [3.02, 4.035, 13.968], [8.767, 8.758, 23.559]]}, "notes_on_the_results": {"note": "This is one small cell. Its step scatters from cell to cell by 0.6 to 1.2 V, depending on the layer, so only the mean of many is a prediction. A state's shares are as the DFT code divides it among the atoms, and another division would give other shares. In 25 of the 108 cells in the mean, cutting 3 bonds or fewer would part the two films. The other 83 have a mean shift of −0.36 ± 0.10 V."}, "run_times": ["melt and quench of 2 cells with the learned potential PET-MAD, 64 runs (192 atoms): 2,823 to 6,207 s each on 4 vCPUs (AMD EPYC, Intel Xeon).", "r²SCAN relaxation, 128 runs (192 atoms): 179 to 1,510 s each on 16 vCPUs (AMD EPYC, Intel Xeon).", "HSE06 single point, 4 runs (192 atoms): 663 to 1,367 s each on 16 vCPUs (AMD EPYC, Intel Xeon)."]}